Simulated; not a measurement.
{"formula": "BaZn2(BO3)2", "space_group": "P-1", "property": "elastic stiffness", "method": {"name": "r²SCAN, from the stresses under strains of about 1% with the atoms relaxed, at 0 K", "program": "dft", "known_error": "In our tests of r²SCAN on semiconductors and insulators without moments, the bulk modulus was typically 6% from the measured one (167 crystals), and the shear modulus 4%, mostly too high (57)."}, "notes": ["The constants are the independent ones, in Voigt's notation, with x along a and y in the plane of a and b.", "The first three moduli are a polycrystal's, as Hill's means of Reuss's and Voigt's bounds, and they give the sound speeds and the Debye temperature. The hydrostatic bulk modulus is a single crystal's, in the limit of zero pressure. The minimum conductivity is Cahill's estimate of what vibrations alone would carry in the same solid fully disordered, at high temperature, and isn't the crystal's.", "An elastically stable crystal can still have unstable vibrations.", "The remaining notes are on the crystal's structure and ground state.", "The gap in r²SCAN is typically 20 to 30% too narrow, by our tests."], "caution": "Some of these results are doubtful; see the notes after them.", "values": {"bulk_modulus_GPa": 79.4, "shear_modulus_GPa": 25.4, "young_modulus_GPa": 68.9, "poisson_ratio": 0.36, "elastically_stable": true, "elastic_constants_GPa": {"C11": 141, "C12": 77.5, "C13": 71.8, "C22": 184, "C23": 66.3, "C33": 79.4, "C44": 22.5, "C55": 33.3, "C66": 35.4, "C14": -9.4, "C15": 35.3, "C16": 2.2, "C24": -29.6, "C25": 2.8, "C26": -9.6, "C34": -10.9, "C35": 6.6, "C36": 5.2, "C45": 2.8, "C46": 2.2, "C56": 3.1}, "density_g_per_cm3": 4.34, "hydrostatic_bulk_modulus_GPa": 65.8, "bulk_modulus_bounds_GPa": [65.8, 92.9], "shear_modulus_bounds_GPa": [20.0, 30.9], "universal_anisotropy_index": 3.1, "bulk_over_shear_modulus": 3.12, "young_moduli_along_x_y_z_GPa": [46.6, 100, 33.5], "linear_compressibilities_along_x_y_z_per_TPa": [2.99, 2.18, 10.0], "longitudinal_sound_speed_km_per_s": 5.11, "transverse_sound_speed_km_per_s": 2.42, "mean_sound_speed_km_per_s": 2.72, "debye_temperature_K": 341, "minimum_lattice_thermal_conductivity_W_per_m_K": 0.98}, "structure": {"cell": {"a": 4.964, "b": 5.14, "c": 6.901, "alpha": 86.95, "beta": 72.48, "gamma": 62.17}, "sites": [["Ba", "1a", 0, 0, 0], ["Zn", "2i", 0.439, 0.3073, 0.6414], ["B", "2i", 0.2578, 0.3154, 0.279], ["O", "2i", 0.0186, 0.5497, 0.2283], ["O", "2i", 0.3105, 0.032, 0.2489], ["O", "2i", 0.4819, 0.3506, 0.3439]], "relaxed_in": "r²SCAN", "starting_structure": "a calculated one from the Alexandria database"}, "ground_state": {"method": "r²SCAN", "program": "dft", "energy_above_hull_meV_per_atom": 38, "magnetic_order": "none"}, "notes_on_the_results": {"notes": ["The crystal is so anisotropic that its polycrystal's moduli are only a rough guide.", "The remaining notes are on the crystal's structure and ground state.", "Another structure of this formula, a measured one (COD 1511004) in space group P2_12_12_1, lies 33 meV per atom below the crystal."]}, "run_times": {"this_property": ["r²SCAN relaxation in a fixed cell for the elastic constants, 13 runs (11 atoms, 140 k-points): from 8 s (6 steps) to 16 s (7 steps) on 16 vCPUs (AMD EPYC), summing to 2.5 min."]}}